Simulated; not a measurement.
{"formula": "PbSbF7", "space_group": "P-1", "property": "lattice thermal conductivity", "of": {"temperature_K": 300}, "method": {"name": "the phonons' Boltzmann equation with three-phonon, four-phonon and isotope scattering, and wave-like tunnelling between branches, on forces from r²SCAN+rVV10", "program": "The DFT code, phono3py 4.13 and FourPhonon 1.3, with our own scripts for the force constants", "known_error": "Our test against measurement left out runs that failed such a check."}, "notes": ["The crystal is taken as perfectly ordered, and any mixing of its elements on one kind of site, as in a solid solution, would usually lower the conductivity, and greatly if their masses differ widely.", "Wavevectors q are in the reciprocal axes of the conventional cell.", "The vibrations are calculated without spin–orbit coupling, which can shift them with such heavy atoms.", "The remaining notes are on the crystal's structure and ground state.", "Without spin–orbit coupling, the gap in r²SCAN+rVV10 of a halide of Tl or Pb is typically about 10% too narrow."], "caution": "Some of these results are doubtful; see the notes after them.", "structure": {"cell": {"a": 4.682, "b": 7.351, "c": 7.562, "alpha": 106.57, "beta": 102.34, "gamma": 90.37}, "sites": [["Pb", "2i", 0.1668, 0.3529, 0.295], ["Sb", "2i", 0.352, 0.1832, 0.7824], ["F", "2i", 0.049, 0.0551, 0.8398], ["F", "2i", 0.1124, 0.1857, 0.5456], ["F", "2i", 0.2093, 0.4188, 0.8987], ["F", "2i", 0.2809, 0.5641, 0.5916], ["F", "2i", 0.3458, 0.6858, 0.2743], ["F", "2i", 0.4126, 0.8016, 0.976], ["F", "2i", 0.4838, 0.9458, 0.6688]], "relaxed_in": "r²SCAN+rVV10", "starting_structure": "a calculated one from the Materials Project"}, "values": {"conductivity_W_per_m_K": null}, "ground_state": {"method": "r²SCAN+rVV10", "program": "dft", "energy_above_hull_meV_per_atom": 0, "magnetic_order": "none"}, "notes_on_the_results": {"notes": ["The conductivity isn't settled, since much of the heat would pass by tunnelling between modes, which this method overestimates in a crystal of weakly bound layers, chains or molecules.", "The solution itself came to 0.70 W/(m K), as a mean over directions. That and the figures below may be far off, and count as no values. The force constants were fitted to the forces in 142 randomly displaced supercells, with Born charges found by perturbation theory with r²SCAN.", "By direction, the solution came to 1.04 W/(m K) along a, 0.57 along b and 0.54 along c, and its principal values are 0.48, 0.58 and 1.04. The lowest lies 22° from the normal to a and b. The lowest isn't settled, since much of it is tunnelling between modes, which this method overestimates across weakly bound layers or chains. The middle principal value, 0.58, may be too high, since 44% of it is tunnelling between modes, which this method overestimates across weakly bound chains or molecules.", "The heat capacity is 2.56 MJ/(m³ K). In displacements as large as classical thermal motion's, the cubic forces are 16% of the harmonic ones. The strongest bonds set that figure, which says little of a loosely held atom. Over all the modes, most of which carry little heat, the phonons' widths are on average 7.0% of their frequencies. Four-phonon collisions make 22% of the scattering of those that carry the heat.", "Half of the heat is carried by phonons below 43 cm⁻¹, and nine tenths below 289, in a spectrum that reaches 693 and whose widest gap runs from 369 to 544. Half is carried by free paths of over 1.8 nm, in modes that hold 2.5% of the heat capacity. Half is carried by phonons that are faster than 1.4 km/s, and half by those that live longer than 1.5 ps. These medians follow whichever modes still carry the heat, so more scattering can raise them.", "By frequency, in steps of 100 cm⁻¹ from zero, the shares of the heat are 74, 10, 7, 3, 0 and 2%, with 5% above 600. By branch, counted from the lowest at each wavevector, the first 6 carry 18, 18, 16, 3, 4 and 4%, and the other 48 together 38%.", "These are the 8 modes with the largest shares of the heat on this mesh of 441 wavevectors, each with its number of equivalent wavevectors, its frequency, speed and lifetime, and their joint share: branch 3 at q = (0, 1/7, 0), ×2, 21 cm⁻¹, 3.2 km/s, 9.0 ps, 3.1%; branch 3 at q = (0, 0, 1/7), ×2, 20 cm⁻¹, 2.9 km/s, 8.2 ps, 2.1%; branch 3 at q = (0, 1/7, −1/7), ×2, 28 cm⁻¹, 3.3 km/s, 5.1 ps, 1.9%; branch 1 at q = (0, 1/7, 0), ×2, 11 cm⁻¹, 2.0 km/s, 14 ps, 1.8%; branch 3 at q = (1/9, 0, 0), ×2, 28 cm⁻¹, 3.2 km/s, 4.0 ps, 1.7%; branch 2 at q = (0, 0, 1/7), ×2, 11 cm⁻¹, 1.9 km/s, 12 ps, 1.4%; branch 2 at q = (0, 1/7, −1/7), ×2, 13 cm⁻¹, 1.6 km/s, 14 ps, 1.2%; branch 1 at q = (0, 0, 1/7), ×2, 11 cm⁻¹, 1.6 km/s, 13 ps, 1.1%. The modes nearest Γ also stand for the longer waves that the mesh misses, so their shares, and those of the lowest frequencies, depend on the mesh. The four-phonon rates are sampled at random, so the lifetime and share of a mode that is scattered mostly that way can be far off.", "It would be 21% higher without four-phonon scattering, the same with one isotope of each element, and 2% lower by relaxation times, which treat every collision as resisting the flow. Tunnelling between modes gives 42% of it, or 0.30 W/(m K), which is left out of the shares of the heat above. Our own correction for the longest sound waves, which phono3py's mesh samples poorly, gives 7% of the conductivity. In grains of 100 nm, whose walls scatter every phonon, it is 0.67 W/(m K), or 96% as much. That includes 0.30 W/(m K) of tunnelling, which was calculated again with the walls' scattering added to the modes' widths. Of the heat in those grains, tunnelling aside, half is carried below 47 cm⁻¹ and nine tenths below 296, and the lowest three branches carry 49%. Tunnelling isn't calculated again for the mean values without four-phonon scattering and with one isotope of each element, but is held at 0.30 W/(m K).", "By the fitted force constants, the lowest optical mode at Γ is 34 cm⁻¹, moving the atoms mostly along a, with 53% of its kinetic energy on Pb, 26% on F and 21% on Sb; and the lowest mode of the waves that double the cell, at q = (0, 0, 1/2), is 24 cm⁻¹, moving the atoms mostly along a, with 90% of its kinetic energy on Pb. Under 40 cm⁻¹ the fit can be off by tens of cm⁻¹, and can hide a weak instability. A mode can be low because its atoms are heavy, so these shares needn't show which atom is held most loosely.", "At 300 K its phonons are strongly damped. Heat then also shifts their frequencies, which is left out, and can change the value by a third or more.", "A separate calculation of its harmonic spectrum, by frozen waves, found no imaginary mode at its own wavevectors."]}, "run_times": {"this_property": ["Drawing of randomly displaced supercells: 3 s on 4 vCPUs (AMD EPYC).", "r²SCAN+rVV10 single point, 130 runs: from 7 s (54 atoms, 2×2×2 k-mesh) to 24 s (90 atoms, 2×2×2 k-mesh) on 16 vCPUs, summing to 25 min.", "r²SCAN+rVV10 single point, 16 runs: from 17 s to 20 s (both of those: 54 atoms, 4 k-points) on 4 vCPUs (AMD EPYC), summing to 5.0 min.", "r²SCAN DFPT permittivity and Born charges with their ground state (18 atoms, 45 k-points, further k-points of its own for the field's response): 16 s on 16 vCPUs (AMD EPYC).", "phono3py and FourPhonon, phonon Boltzmann transport with three-phonon scattering and randomly sampled four-phonon processes, after a fit of force constants to given forces (18 atoms, 441 three-phonon q-points): 25 min on 16 vCPUs (AMD EPYC).", "Together these used 14 vCPU-hours."]}}